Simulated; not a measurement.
{"formula": "PuBr5Cl", "space_group": "Cm", "property": "relaxed structure and formation energy", "method": {"name": "r²SCAN+rVV10", "program": "dft", "known_error": "On compounds of Pa to Cm in our tests, with or without rVV10, it missed over 50 measured formation enthalpies by 0.07 to 0.08 eV per atom and 147 volumes by 2.2% on average."}, "notes": ["A learned potential took the relaxation's first steps, and DFT finished it. No distortion of lower symmetry was looked for, except any that an order of spins or orbitals brings, so the crystal may be unstable against one.", "The values with spin–orbit coupling rest on a further run, with no atom moved and the spins started along c. All the others leave it out. With Pa to Cm we haven't tested the coupling's effect on the formation energy against measurement, and it can differ much between functionals and between programs.", "The hull is built from a list of measured and predicted phases of these elements, in the same method. Most of those were relaxed by a learned potential and then loosely by DFT, which in a few left the potential's cell as it was.", "In our tests the cohesive energies of Th to Cm missed by up to 1 eV per atom.", "The density takes Pu's mass number as 244.", "The states at the Fermi level are averaged over about 0.1 eV.", "A label such as Pu1 counts that element's sites, in the structure's order.", "The formation energy is relative to distorted δ-Pu (not its usual form, antiferromagnetic in r²SCAN+rVV10, unlike the real metal), solid Br₂ and Cl₂ molecules.", "Our list of phases has no other structure of this formula, so none was compared.", "A partly filled 5f shell has several states in r²SCAN, and a calculation can end in one that is up to 0.1 eV per atom above the lowest, with another gap and another ranking of the magnetic orders. An order of the 5f electrons can distort a crystal far more here than it really does: in our tests it strained a cubic one by 3.5%.", "The moments on plutonium are the spins alone, without the orbital moment, which opposes the spin and is usually as large or larger. The real moments on plutonium, and their order, may be quite different, or they may vanish.", "Plutonium has no stable isotope, so this crystal is radioactive.", "r²SCAN+rVV10 can give a metal moments that are too large, or that the real one lacks, and can choose the wrong order."], "caution": "Some of these results are doubtful; see the notes after them.", "structure": {"cell": {"a": 13.298, "b": 5.283, "c": 14.062, "beta": 106.51}, "sites": [["Pu", "2a", 0, 0, 0], ["Pu", "2a", 0.3491, 0, 0.5237], ["Br", "2a", 0.0245, 0, 0.8092], ["Br", "2a", 0.1945, 0, 0.609], ["Br", "2a", 0.2032, 0, 0.0975], ["Br", "2a", 0.4903, 0, 0.4239], ["Br", "2a", 0.5163, 0, 0.7027], ["Br", "2a", 0.9406, 0, 0.164], ["Br", "4b", 0.2101, 0.2484, 0.3444], ["Br", "4b", 0.2971, 0.2525, 0.8831], ["Cl", "2a", 0.5425, 0, 0.9927], ["Cl", "2a", 0.8774, 0, 0.5607]], "relaxed_in": "r²SCAN+rVV10", "before_relaxation": {"source": "a calculated one from the Alexandria database", "space_group": "Imm2", "cell": {"a": 5.32, "b": 11.952, "c": 9.512}, "sites": [["Pu", "2a", 0, 0, 0], ["Br", "2a", 0, 0, 0.2816], ["Br", "4c", 0.2485, 0, 0.7141], ["Br", "4d", 0, 0.2213, 0.9963], ["Cl", "2b", 0, 0.5, 0.5481]]}}, "values": {"formation_energy_eV_per_atom": -1.103, "energy_above_hull_meV_per_atom": 130, "cohesive_energy_eV_per_atom": 2.88, "band_gap_eV": 0.0, "states_at_fermi_level_per_eV_per_atom": 0.22, "unenhanced_sommerfeld_coefficient_mJ_per_K2_per_mol_of_atoms": 0.51, "density_g_per_cm3": 4.76, "volume_Å3_per_atom": 33.83, "magnetic_order": "antiferromagnetic", "kind_of_order_is_decided_in_this_method": true, "net_moment_μB_per_formula_unit": 0.0, "formation_energy_with_spin_orbit_eV_per_atom": -1.128, "band_gap_with_spin_orbit_eV": 0.0, "dimensions_of_bonding": 1, "is_polar": true, "nearest_neighbours_Å": {"Br–Br": 2.61, "Pu–Br": 2.64, "Pu–Cl": 2.7}, "neighbours": {"Pu1 and Pu2": "5 Br at 2.64 to 3.03 Å and 2 Cl at 2.70 to 2.71 Å [distorted PuBr₅Cl₂ pentagonal bipyramid]", "Br1 and Br5": "1 Pu at 2.79 to 2.85 Å and 2 Br at 3.02 Å", "Br2, Br3, Br4 and Br6": "1 Pu at 2.64 to 2.66 Å", "Br7 and Br8": "2 Br at 2.61 to 2.67 Å (180° apart) and 1 Pu at 2.97 to 3.03 Å", "Cl1 and Cl2": "2 Pu at 2.70 to 2.71 Å (154 to 157° apart)"}, "lowest_mixture_of_other_formulas": [{"formula": "PuBr4", "space_group": "C2/c", "share_of_atoms": 0.476, "formation_energy_eV_per_atom": -1.583, "structure_is_by_analogy": true}, {"formula": "Br2", "share_of_atoms": 0.333}, {"formula": "PuCl3", "space_group": "P6_3/m", "share_of_atoms": 0.191, "formation_energy_eV_per_atom": -2.514, "structure_is_from": "the Materials Project"}], "energy_above_that_mixture_meV_per_atom": 130}, "notes_on_the_results": {"notes": ["The crystal's relaxation began in space group Imm2 with 7 atoms in the primitive cell, and didn't keep that symmetry.", "Through its 5 Br and 2 Cl, each Pu shares corners with 2 Pu.", "The strongest bonds, judged by their lengths, form chains, and the shortest contact between those is Br–Br at 3.02 Å.", "Against the structure on which the magnetic orders were first compared, the lowest one's relaxation strains the crystal by up to 3.0% and shifts atoms by up to 2.11 Å.", "r²SCAN puts the filled 5f levels of plutonium too high and the empty ones too low, which can close a gap. Such salts are usually insulators, so the real crystal may well have a gap."]}, "run_times": {"relaxation_and_ground_state": ["The learned potential PET-OMat, first guess at the structure, which DFT may not use (7 atoms): 8 s on 4 vCPUs (AMD EPYC).", "r²SCAN+rVV10 single point, 11 runs (7 atoms, spin-polarised): from 65 s (144 k-points, light settings) to 2.1 min (128 k-points, light settings) on 4 vCPUs (Intel Xeon), summing to 16 min.", "r²SCAN+rVV10 single point, 12 runs (spin-polarised, light settings): from 35 s (14 atoms, 72 k-points) to 6.1 min (28 atoms, 40 k-points) on 16 vCPUs (Intel Xeon), summing to 22 min.", "r²SCAN+rVV10 relaxation, 19 runs (spin-polarised): from 1.8 min (7 atoms, 144 k-points, 4 steps) to 2.0 h (28 atoms, 96 k-points, 18 steps) on 16 vCPUs (Intel Xeon), summing to 8.7 h.", "r²SCAN+rVV10 single point with band energies (28 atoms, 96 k-points, bands at 105 k-points, spin-polarised): 30 min on 16 vCPUs (Intel Xeon).", "r²SCAN+rVV10 single point with density of states (28 atoms, 27 k-points, 216-point k-mesh for the density of states, spin-polarised): 14 min on 16 vCPUs (Intel Xeon).", "r²SCAN+rVV10+SOC single point with density of states (28 atoms, 27 k-points, 216-point k-mesh for the density of states): 38 min on 16 vCPUs (Intel Xeon).", "Together these used 168 vCPU-hours."]}}